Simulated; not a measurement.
{"formula": "C6H10N20O6", "space_group": "P-1", "property": "band gap", "method": {"name": "HSE06, without phonons or spin–orbit coupling, but for the values that name the coupling", "program": "dft", "known_error": ""}, "notes": ["Coordinates of k are in the reciprocal axes of the conventional cell."], "values": {"band_gap_eV": 2.71, "gap_type": "indirect, but nearly direct", "valence_top_at": "zone-boundary point k = (0.5, 0, 0)", "conduction_bottom_at": "zone-boundary point k = (0.5, 0, 0.5)", "least_direct_gap_eV": 2.73, "least_direct_gap_at": "zone-boundary point k = (0.5, 0, 0)", "band_gap_with_spin_orbit_eV": 2.71}, "structure": {"cell": {"a": 6.608, "b": 8.267, "c": 8.414, "alpha": 86.25, "beta": 70.73, "gamma": 67.4}, "sites": [["C", "2i", 0.0372, 0.4145, 0.4604], ["C", "2i", 0.224, 0.6025, 0.0116], ["C", "2i", 0.2664, 0.1498, 0.3425], ["H", "2i", 0.0166, 0.8972, 0.6818], ["H", "2i", 0.4124, 0.3399, 0.562], ["H", "2i", 0.3939, 0.001, 0.7086], ["H", "2i", 0.4468, 0.9038, 0.2275], ["H", "2i", 0.4831, 0.6205, 0.6382], ["O", "2i", 0.0901, 0.0702, 0.7008], ["O", "2i", 0.2272, 0.3269, 0.0239], ["O", "2i", 0.4474, 0.3923, 0.795], ["N", "2i", 0.0481, 0.1879, 0.3492], ["N", "2i", 0.0497, 0.8201, 0.1752], ["N", "2i", 0.0601, 0.6591, 0.1625], ["N", "2i", 0.0969, 0.6484, 0.576], ["N", "2i", 0.202, 0.8602, 0.041], ["N", "2i", 0.264, 0.2943, 0.4122], ["N", "2i", 0.3026, 0.43, 0.9393], ["N", "2i", 0.3114, 0.719, 0.9366], ["N", "2i", 0.4522, 0.006, 0.283], ["N", "2i", 0.4594, 0.2957, 0.44]], "relaxed_in": "r²SCAN+rVV10", "starting_structure": "a measured one from the Crystallography Open Database"}, "ground_state": {"method": "r²SCAN+rVV10", "program": "dft", "energy_above_hull_meV_per_atom": 489, "band_gap_eV": 1.79, "magnetic_order": "none"}, "notes_on_the_results": {"notes": ["Spin–orbit coupling doesn't change the gap in r²SCAN on this structure, and so is taken not to change HSE06's."]}, "run_times": {"this_property": ["HSE06 single point with band energies (42 atoms, 36 k-points, bands at 6 k-points): 26 s on 32 vCPUs (AMD EPYC).", "r²SCAN single point, 2 runs (42 atoms): 7 s (36 k-points) and 36 s (120 k-points) on 16 vCPUs.", "r²SCAN single point with band energies, 2 runs (42 atoms, 36 k-points): 7 s (bands at 14 k-points) and 12 s (bands at 78 k-points) on 16 vCPUs (AMD EPYC).", "r²SCAN+SOC single point with band energies (42 atoms, 36 k-points, with a search for the band edges over many further k-points): 42 s on 16 vCPUs (AMD EPYC).", "Together these used 42 vCPU-minutes.", "Of these, the runs added for a study of the band edges with spin–orbit coupling (methods run: r²SCAN, r²SCAN+SOC) used 28 vCPU-minutes.", "A calculation may also rest on runs that weren't added for it."]}}